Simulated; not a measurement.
{"property": "hyperfine couplings of a paramagnetic defect, as ESR and ENDOR would see them", "host": "wurtzite AlN", "formula": "AlN", "defect": "B on a site of Al next to a vacancy of N", "symbol": "B_Al–v_N", "charge": 2, "spin_S": "1/2", "method": "Every coupling is calculated by DFT, and not measured, in the plane-wave PAW program VASP 6.6.1 (a patched build), with the tensors as in Szász, Hornos, Marsman and Gali (Phys. Rev. B 88, 075202). Each is under its method's name: the screened hybrid HSE06; DD-PBE0, an unscreened hybrid with a share of 1/ε∞ = 0.236 of exact exchange (with ε∞ from r²SCAN in our DFT code); the meta-GGA r²SCAN; or the GGA PBEsol. With less exact exchange a trapped carrier tends to spread further. The cell has 160 sites, on r²SCAN's lattice from our DFT code, with the Γ point alone, a cutoff of 400 eV and the PAW files Al_GW, B and N. The starting structure and the spin came from an earlier search over sites, shapes and spins, in r²SCAN and HSE06 in our DFT code. HSE06 relaxed it at that spin, aiming at forces under 0.05 eV/Å. Each method was then made self-consistent at that one structure and spin, from HSE06's orbitals. To show the one k-point's error, which is probably smaller in the hybrids, PBEsol was also run on a 2×2×2 Monkhorst–Pack mesh. The contact term includes VASP's perturbative term for the core's polarisation at B and N, which VASP finds with a GGA's potential in every method. It leaves out the frozen core's polarisation at Al. The calculation is scalar-relativistic, with no spin–orbit coupling, and so has no g shift and no orbital term. It has no vibrations either. Nuclear spins, moments and abundances are from EasySpin's table, after Stone (IAEA INDC(NDS)-0658 and 0650).", "lab_check": "For nuclei other than transition-metal guests' own, the method passed its check against 73 measured couplings of 45 centres: HSE06's median error in a coupling's size was 7%, with 65 within 30%. DD-PBE0's was 7%, r²SCAN's 10% and PBEsol's 19%. HSE06's median error in 16 measured quadrupole couplings' sizes was 8%, and 58 of 71 centres had the point group of their source's model. Signs weren't checked, and many of the measured values were read from abstracts or from others' tables. Another 8 measured centres have no finished calculation.", "known_error": "In tests in HSE06 on a few centres, the largest coupling of the atom with the most spin changed by up to 7% in a cell twice as large (5 centres, in SiC, AlN, Si₃N₄ and HfO₂), by up to 3% with a higher cutoff and finer grids (9 centres), and by under 1% when relaxed further (10). In the first two of those tests, weaker couplings changed by up to 11% and 6%. All of those were at the Γ point. For five more centres in smaller cells of InGaZnO₄, In₂O₃ and ZnO, three of them at a mean-value point, the higher cutoff and finer grids changed none by over 4%. In narrower gaps the spin reaches further, and the errors are larger: for Se⁺ in Si, in PBEsol, 512 sites on a mesh changed the nearest Si's coupling by about 20%, and a weaker one by over a factor of two. Each PAW file was tested on a few small radicals or free ions, against all-electron X2C in PySCF in the same functional, with the coupling's operator by our own code. Each isotope below has VASP's error in a for the worst test with s-like spin, and for the worst with pure p or d spin, whose a comes from polarisation alone, where there was such a test. Those errors are percentages of the all-electron HSE06 value, and a positive one lies on the side away from zero. With p or d spin, much of r²SCAN's and PBEsol's difference from HSE06 in a is this error in the core's treatment, so b and the atoms' spins compare the functionals more fairly. The field gradients weren't tested in that way. Quadrupole couplings of B, Zn, Ga, Ge and In may be somewhat off. Searching 61 defects again, with three times the random moves, found a lower state at 7 of their 183 stable charges (4%).", "definitions": "Couplings are for H = S·A·I, with the state's whole spin S, and include the sign of the isotope's magnetic moment. The isotropic part a is the contact term. The axial part b is half of the dipolar principal value of largest size, so an axial tensor has a + 2b along its axis and a − b across it. At g = 2, 28.0 MHz splits a line by 1 mT. Vzz is the electric field gradient's principal value of largest size, and η is |Vxx − Vyy|/|Vzz|. In the methods other than HSE06, b and Vzz are from the principal values whose axes lie nearest to HSE06's. An atom's spin is the net spin, in electrons, of all the space that is nearer to it than to any other atom, so a vacancy's is shared among its neighbours. The parts by angular momentum are those within its PAW sphere, which misses much of a diffuse orbital and can take in some of a neighbour's. Places are in Å from the defect's middle. They and the axes are in the Cartesian frame of the primitive cell below. A small v is a vacancy.", "notes": ["The quadrupole coupling of Al may be somewhat too small, through its PAW file."], "structure_in_HSE06": {"in_words": "One B lies 0.52 Å from a 4-fold site of Al, with 3 N at 1.52 to 1.53 Å. A 4-fold site of N is empty, 2.41 Å from the B.", "atoms_as_element_x_y_z_spin": ["B -0.99 0.57 0.39 0.04", "N -0.63 1.89 -0.28 0.01", "N -0.64 0.37 1.86 0.01", "N -1.95 -0.40 -0.29 0.01", "Al 1.03 -2.51 0.23 0.25", "Al 2.69 0.37 0.23 0.25", "Al 1.01 -0.58 -2.64 0.14"]}, "spin_on_all_atoms_by_element": {"HSE06": {"Al": 0.69, "B": 0.04, "N": 0.27}, "DD-PBE0": {"Al": 0.69, "B": 0.04, "N": 0.27}, "r²SCAN": {"Al": 0.68, "B": 0.03, "N": 0.29}, "PBEsol": {"Al": 0.67, "B": 0.04, "N": 0.29}, "PBEsol on the mesh": {"Al": 0.66, "B": 0.04, "N": 0.3}}, "isotopes": {"¹¹B": {"I": "3/2", "γ/2π_MHz/T": 13.663, "Q_barn": 0.04059, "natural_abundance_percent": 80.1, "tests_on_radicals": {"with s-like spin": {"all_electron_a_in_HSE06_MHz": 375, "VASP's_error_percent": {"HSE06": 1, "r²SCAN": 2, "PBEsol": 4}}, "with pure p spin": {"all_electron_a_in_HSE06_MHz": -22.0, "VASP's_error_percent": {"HSE06": 99, "r²SCAN": -81, "PBEsol": 5}}, "VASP's_error_in_b_in_HSE06_percent": 2}}, "²⁷Al": {"I": "5/2", "γ/2π_MHz/T": 11.103, "Q_barn": 0.1466, "natural_abundance_percent": 100.0, "tests_on_radicals": {"with s-like spin": {"all_electron_a_in_HSE06_MHz": 640, "VASP's_error_percent": {"HSE06": -1, "r²SCAN": -5, "PBEsol": 0}}, "with pure p spin": {"all_electron_a_in_HSE06_MHz": -118, "VASP's_error_percent": {"HSE06": 4, "r²SCAN": 11, "PBEsol": -4}}, "VASP's_error_in_b_in_HSE06_percent": 0}}, "¹⁴N": {"I": "1", "γ/2π_MHz/T": 3.078, "Q_barn": 0.02044, "natural_abundance_percent": 99.632, "tests_on_radicals": {"with s-like spin": {"all_electron_a_in_HSE06_MHz": 127, "VASP's_error_percent": {"HSE06": 2, "r²SCAN": 13, "PBEsol": 5}}, "with pure p spin": {"all_electron_a_in_HSE06_MHz": 26.2, "VASP's_error_percent": {"HSE06": 6, "r²SCAN": 67, "PBEsol": 22}}, "VASP's_error_in_b_in_HSE06_percent": 3}}}, "about_the_shells": "No symmetry was imposed on the runs. The approximate point group has those of the crystal's operations that keep the nearby atoms within 0.07 Å (0.2 Å in a flexible network, if its bonds match), and the main spins and their couplings within 15%, in HSE06 or on a mesh if one was run. Spins and tensors are averaged over it, since the supercell and its k-point often have less symmetry than the defect. Where they split like nuclei by more than that, the group found is too low. A shell is the nuclei of one element that lie about as far from the defect's middle and whose principal values match within about 5% of the largest, by symmetry or by chance. Its values are their mean, and its place, neighbours and axis are those of one of them. Only the defect's own atoms, those with the most spin and the most strongly coupled are given, and none that lies nearly as close to the defect's image in the next cell. The values are for one frozen structure, whose spin can be gathered on fewer atoms than ESR finds. A real centre that hops or tunnels between like distortions shows their average, and one on another of the host's sites may differ.", "approximate_point_group": "Cs", "shells": [{"nucleus": "¹¹B", "count": 1, "role": "the defect's own", "place_Å": "-0.99 0.57 0.39", "from_the_nearest_atom_with_the_most_spin_Å": 3.68, "neighbours": "3 N at 1.52 to 1.53 Å", "spin_on_each_atom": {"HSE06": 0.039, "DD-PBE0": 0.038, "r²SCAN": 0.034, "PBEsol": 0.04, "PBEsol on the mesh": 0.038}, "isotropic_a_MHz": {"HSE06": -0.44, "DD-PBE0": -0.4, "r²SCAN": 0.13, "PBEsol": -0.29, "PBEsol on the mesh": 0.4}, "core's_part_of_a_in_HSE06_MHz": -0.01, "axial_b_MHz": {"HSE06": 0.82, "DD-PBE0": 0.81, "r²SCAN": 0.71, "PBEsol": 0.95, "PBEsol on the mesh": 0.87}, "principal_values_in_HSE06_MHz": [-1.3, -1.23, 1.2], "axis_of_b_in_HSE06": "0.82 -0.47 -0.32", "quadrupole_coupling_eQVzz/h_MHz": {"HSE06": 3.68, "DD-PBE0": 3.68, "r²SCAN": 3.64, "PBEsol": 3.37, "PBEsol on the mesh": 3.38}, "η_in_HSE06": 0.0}, {"nucleus": "²⁷Al", "count": 2, "role": "the one with the most spin in HSE06", "place_Å": "2.69 0.37 0.23", "neighbours": "3 N at 1.84 to 1.85 Å", "spin_on_each_atom": {"HSE06": 0.254, "DD-PBE0": 0.253, "r²SCAN": 0.25, "PBEsol": 0.241, "PBEsol on the mesh": 0.24}, "spin_in_its_sphere_in_HSE06": {"s": 0.011, "p": 0.037, "d": 0.008}, "isotropic_a_MHz": {"HSE06": 97.9, "DD-PBE0": 97.0, "r²SCAN": 114, "PBEsol": 108, "PBEsol on the mesh": 105}, "axial_b_MHz": {"HSE06": 16.3, "DD-PBE0": 16.2, "r²SCAN": 16.2, "PBEsol": 15.8, "PBEsol on the mesh": 15.9}, "principal_values_in_HSE06_MHz": [130, 81.8, 81.3], "axis_of_b_in_HSE06": "0.79 0.52 0.34", "quadrupole_coupling_eQVzz/h_MHz": {"HSE06": 21.2, "DD-PBE0": 21.2, "r²SCAN": 20.0, "PBEsol": 20.4, "PBEsol on the mesh": 20.2}, "η_in_HSE06": 0.17}, {"nucleus": "²⁷Al", "count": 1, "place_Å": "1.01 -0.58 -2.64", "from_the_nearest_atom_with_the_most_spin_Å": 3.45, "neighbours": "3 N at 1.82 to 1.83 Å", "spin_on_each_atom": {"HSE06": 0.137, "DD-PBE0": 0.137, "r²SCAN": 0.132, "PBEsol": 0.134, "PBEsol on the mesh": 0.135}, "spin_in_its_sphere_in_HSE06": {"s": 0.001, "p": 0.014, "d": 0.006}, "isotropic_a_MHz": {"HSE06": 4.9, "DD-PBE0": 4.6, "r²SCAN": 11.3, "PBEsol": 14.7, "PBEsol on the mesh": 14.5}, "axial_b_MHz": {"HSE06": 6.89, "DD-PBE0": 6.88, "r²SCAN": 6.85, "PBEsol": 7.02, "PBEsol on the mesh": 7.19}, "principal_values_in_HSE06_MHz": [18.7, -2.07, -1.91], "axis_of_b_in_HSE06": "0.00 0.00 1.00", "quadrupole_coupling_eQVzz/h_MHz": {"HSE06": 27.8, "DD-PBE0": 27.8, "r²SCAN": 26.4, "PBEsol": 26.5, "PBEsol on the mesh": 26.4}, "η_in_HSE06": 0.02}, {"nucleus": "²⁷Al", "count": 2, "place_Å": "5.68 0.33 0.20", "from_the_nearest_atom_with_the_most_spin_Å": 3.0, "neighbours": "4 N at 1.88 to 1.91 Å", "spin_on_each_atom": {"HSE06": 0.004, "DD-PBE0": 0.005, "r²SCAN": 0.005, "PBEsol": 0.005, "PBEsol on the mesh": 0.004}, "spin_in_its_sphere_in_HSE06": {"s": 0.001, "p": 0.002, "d": 0.001}, "isotropic_a_MHz": {"PBEsol": 13.0, "PBEsol on the mesh": 9.03}, "axial_b_MHz": {"HSE06": 0.86, "DD-PBE0": 0.87, "r²SCAN": 0.93, "PBEsol": 0.86, "PBEsol on the mesh": 0.89}, "principal_values_in_HSE06_MHz": [13.1, 10.6, 10.5], "axis_of_b_in_HSE06": "0.70 0.58 0.42", "quadrupole_coupling_eQVzz/h_MHz": {"HSE06": -2.26, "DD-PBE0": -2.26, "r²SCAN": -2.21, "PBEsol": -2.22, "PBEsol on the mesh": -2.13}, "η_in_HSE06": 1.0}, {"nucleus": "¹⁴N", "count": 2, "place_Å": "2.57 -3.28 -0.40", "from_the_nearest_atom_with_the_most_spin_Å": 1.84, "neighbours": "4 Al at 1.84 to 1.91 Å", "spin_on_each_atom": {"HSE06": 0.032, "DD-PBE0": 0.032, "r²SCAN": 0.033, "PBEsol": 0.032, "PBEsol on the mesh": 0.033}, "spin_in_its_sphere_in_HSE06": {"s": 0.003, "p": 0.019}, "isotropic_a_MHz": {"HSE06": 6.59, "DD-PBE0": 6.54, "r²SCAN": 7.44, "PBEsol": 5.73, "PBEsol on the mesh": 4.66}, "core's_part_of_a_in_HSE06_MHz": -1.39, "axial_b_MHz": {"HSE06": 1.61, "DD-PBE0": 1.62, "r²SCAN": 1.74, "PBEsol": 1.54, "PBEsol on the mesh": 1.67}, "principal_values_in_HSE06_MHz": [9.8, 5.0, 4.96], "axis_of_b_in_HSE06": "-0.41 0.91 0.04", "quadrupole_coupling_eQVzz/h_MHz": {"HSE06": 0.35, "DD-PBE0": 0.35, "r²SCAN": 0.36, "PBEsol": 0.35, "PBEsol on the mesh": 0.33}, "η_in_HSE06": 0.42}, {"nucleus": "¹⁴N", "count": 2, "place_Å": "2.52 0.32 2.07", "from_the_nearest_atom_with_the_most_spin_Å": 1.85, "neighbours": "4 Al at 1.85 to 1.92 Å", "spin_on_each_atom": {"HSE06": 0.029, "DD-PBE0": 0.029, "r²SCAN": 0.03, "PBEsol": 0.029, "PBEsol on the mesh": 0.029}, "spin_in_its_sphere_in_HSE06": {"s": 0.002, "p": 0.018}, "isotropic_a_MHz": {"HSE06": 6.16, "DD-PBE0": 6.11, "r²SCAN": 6.99, "PBEsol": 5.56, "PBEsol on the mesh": 4.7}, "core's_part_of_a_in_HSE06_MHz": -1.32, "axial_b_MHz": {"HSE06": 1.53, "DD-PBE0": 1.54, "r²SCAN": 1.67, "PBEsol": 1.47, "PBEsol on the mesh": 1.52}, "principal_values_in_HSE06_MHz": [9.21, 4.66, 4.6], "axis_of_b_in_HSE06": "0.44 0.36 0.82", "quadrupole_coupling_eQVzz/h_MHz": {"HSE06": 0.53, "DD-PBE0": 0.54, "r²SCAN": 0.56, "PBEsol": 0.53, "PBEsol on the mesh": 0.5}, "η_in_HSE06": 0.57}, {"nucleus": "¹⁴N", "count": 2, "place_Å": "1.00 -2.39 -2.89", "from_the_nearest_atom_with_the_most_spin_Å": 3.12, "neighbours": "4 Al at 1.83 to 1.93 Å", "spin_on_each_atom": {"HSE06": 0.026, "DD-PBE0": 0.027, "r²SCAN": 0.029, "PBEsol": 0.027, "PBEsol on the mesh": 0.027}, "spin_in_its_sphere_in_HSE06": {"s": 0.002, "p": 0.017}, "isotropic_a_MHz": {"HSE06": 4.97, "DD-PBE0": 4.94, "r²SCAN": 5.82, "PBEsol": 4.51, "PBEsol on the mesh": 3.93}, "core's_part_of_a_in_HSE06_MHz": -1.19, "axial_b_MHz": {"HSE06": 1.36, "DD-PBE0": 1.37, "r²SCAN": 1.55, "PBEsol": 1.34, "PBEsol on the mesh": 1.36}, "principal_values_in_HSE06_MHz": [7.7, 3.63, 3.59], "axis_of_b_in_HSE06": "0.05 0.58 0.81", "quadrupole_coupling_eQVzz/h_MHz": {"HSE06": 0.39, "DD-PBE0": 0.39, "r²SCAN": 0.42, "PBEsol": 0.39, "PBEsol on the mesh": 0.35}, "η_in_HSE06": 0.6}, {"nucleus": "²⁷Al", "count": 1, "place_Å": "0.95 -0.55 2.61", "from_the_nearest_atom_with_the_most_spin_Å": 3.09, "neighbours": "4 N at 1.88 to 1.98 Å", "spin_on_each_atom": {"HSE06": 0.006, "DD-PBE0": 0.006, "r²SCAN": 0.004, "PBEsol": 0.007, "PBEsol on the mesh": 0.008}, "spin_in_its_sphere_in_HSE06": {"s": 0.001, "p": -0.001}, "isotropic_a_MHz": {"HSE06": 6.8, "DD-PBE0": 6.9, "r²SCAN": 7.75, "PBEsol": 8.58, "PBEsol on the mesh": 10.4}, "axial_b_MHz": {"HSE06": 0.35, "DD-PBE0": 0.35, "r²SCAN": 0.28, "PBEsol": 0.41, "PBEsol on the mesh": 0.4}, "principal_values_in_HSE06_MHz": [7.5, 6.45, 6.44], "axis_of_b_in_HSE06": "-0.16 0.09 0.98", "quadrupole_coupling_eQVzz/h_MHz": {"HSE06": 4.5, "DD-PBE0": 4.5, "r²SCAN": 4.31, "PBEsol": 4.35, "PBEsol on the mesh": 4.38}, "η_in_HSE06": 0.53}], "agreement_between_methods": {"about": "Each is against HSE06. The overlap is 1 − Σ|s − s′|/Σ(|s| + |s′|) over all atoms, and is 1 where their spins are the same. The counts and the mean are over the shells above that have a principal value of 5 MHz or more in HSE06, and the mean is of the changes' sizes, in the principal value whose axis lies nearest to that of HSE06's largest. DD-PBE0 has nearly HSE06's share of exact exchange in this host, so their agreement is little test.", "DD-PBE0": {"overlap_of_the_atoms'_spins": 1.0, "shells_with_the_same_sign_of_a": "7 of 7", "same_strongest_shell": true, "mean_change_in_the_largest_principal_value_percent": 1}, "r²SCAN": {"overlap_of_the_atoms'_spins": 0.98, "shells_with_the_same_sign_of_a": "7 of 7", "same_strongest_shell": true, "mean_change_in_the_largest_principal_value_percent": 15}, "PBEsol": {"overlap_of_the_atoms'_spins": 0.97, "shells_with_the_same_sign_of_a": "7 of 7", "same_strongest_shell": true, "mean_change_in_the_largest_principal_value_percent": 18}}, "host_crystal": {"space_group": "P6_3mc", "primitive_cell_Å": ["3.1071 0.0000 0.0000", "-1.5536 2.6908 0.0000", "0.0000 0.0000 4.9789"], "supercell_matrix": [[-4, 0, 0], [1, -2, 2], [2, 5, 0]], "nearest_image_Å": 12.4}, "run_times": ["a rough start in PBEsol or PBEsol+U, an HSE06 relaxation, and the couplings in HSE06 and then in the three other methods, and in PBEsol on a mesh, in VASP (159 atoms): 3,649 s on 16 vCPUs (AMD EPYC)."]}